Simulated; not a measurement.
{"formula": "TiMnRuSn", "space_group": "I-4m2", "property": "a calculation that gave no result", "of": {"calculation": "magnetocrystalline anisotropy", "settings": {"functional": "r2SCAN", "self-consistent": false}}, "method": {"name": "magnetocrystalline anisotropy, for the crystal as relaxed in r²SCAN", "program": "dft"}, "notes": ["The remaining notes are on the crystal's structure and ground state.", "r²SCAN can choose the wrong magnetic order, or give one to a crystal that really has none."], "caution": "The crystal's structure or ground state is in some doubt; see the notes after the results.", "structure": {"cell": {"a": 4.564, "c": 6.072}, "sites": [["Ti", "2a", 0, 0, 0], ["Mn", "2c", 0, 0.5, 0.25], ["Ru", "2d", 0, 0.5, 0.75], ["Sn", "2b", 0, 0, 0.5]], "relaxed_in": "r²SCAN", "starting_structure": "a calculated one from the Open Quantum Materials Database"}, "ground_state": {"method": "r²SCAN", "program": "dft", "energy_above_hull_meV_per_atom": 78, "magnetic_order": "antiferromagnetic"}, "notes_on_the_results": {"notes": ["The anisotropy is not settled, since the spins' response to spin–orbit coupling comes out unstable. An unstable response may be the method's fault, or the calculated collinear order may be no minimum.", "The remaining notes are on the crystal's structure and ground state.", "The crystal's relaxation began in space group F-43m with 4 atoms in the primitive cell, and didn't keep that symmetry.", "Calculated moments can open a gap as narrow as this crystal's in one that is really a metal, as r²SCAN's do in TaSe₂, though a real gap may also be wider."]}, "run_times": {"this_calculation": ["r²SCAN single point with force-theorem magnetic anisotropy, stopped by an error, 3 runs (16 atoms, 75 k-points, spin-polarised): 35 to 53 s each on 16 vCPUs (AMD EPYC), summing to 2.1 min."]}}